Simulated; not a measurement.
{"formula": "Ni13Cu3", "space_group": "Amm2", "property": "magnetic ground state among collinear orders", "method": {"name": "r²SCAN", "program": "dft", "known_error": "On metals of V to Ni other than oxides and halides in our tests, it told rightly whether a magnet has a net moment or is an antiferromagnet in 82 of 96, made strong magnets' net moments 14% too large on average, and gave moments to 13 of 22 that have no magnetic order. Its competing phases and elements may have used any of our builds. Put on one zero, their energies agreed within 0.13 meV per atom in nine of ten, but about one magnetic run in fifty ended in another state."}, "notes": ["The moments are spins alone, and a site's is that within a sphere whose radius is about 0.4 of its atom's shortest bond.", "A label such as Ni1 counts that element's sites, in the structure's order.", "Moments that are too large can reverse the polarisation's sign, as they do in iron.", "In our tests r²SCAN made most magnetic metals' net moments too large, a few by over half. A weak moment can be several times too large, and even a large one may not be real."], "caution": "Some of these results are doubtful; see the notes after them.", "structure": {"cell": {"a": 6.967, "b": 6.985, "c": 7.009}, "sites": [["Ni", "2a", 0, 0, 0], ["Ni", "2a", 0, 0, 0.4954], ["Ni", "2b", 0.5, 0, 0.0017], ["Ni", "4c", 0.2493, 0, 0.2482], ["Ni", "4d", 0, 0.2475, 0.2484], ["Ni", "4e", 0.5, 0.2461, 0.2498], ["Ni", "8f", 0.2481, 0.2481, 0.9985], ["Cu", "2b", 0.5, 0, 0.5005], ["Cu", "4c", 0.2497, 0, 0.7483]], "relaxed_in": "r²SCAN", "starting_structure": "a calculated one from the Alexandria database"}, "values": {"magnetic_order": "ferromagnetic", "kind_of_order_is_decided_in_this_method": true, "net_moment_μB_per_formula_unit": 8.78, "magnetisation_T": 0.6, "site_moments_μB": {"Ni1": 0.78, "Ni2": 0.75, "Ni3": 0.74, "Ni4": 0.83, "Ni5": 0.73, "Ni6": 0.69, "Ni7": 0.7}, "spin_polarisation_at_fermi_level_percent": -74, "list_of_orders": [{"order": "parallel spins", "energy_meV_per_magnetic_atom": 0}, {"order": "no moments", "energy_meV_per_magnetic_atom": 89}]}, "ground_state": {"method": "r²SCAN", "program": "dft", "energy_above_hull_meV_per_atom": 39}, "notes_on_the_results": {"notes": ["By their coarse meshes of k-points, the list's energies can be several meV off.", "The polarisation is averaged over about 0.1 eV, and is negative since it favours the minority spin.", "This is the lowest state found from 13 collinear starts. The list's distances and energies, per Ni, are from rougher runs with fewer k-points, on the structure relaxed from parallel spins. With the two compared states relaxed and with the full k-points, the best other state lies 83 meV per Ni higher."]}}